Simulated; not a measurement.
{"formula": "Sr3AlN3", "space_group": "P2_1/c", "property": "electric field gradients and quadrupole couplings", "method": {"name": "r²SCAN", "program": "dft", "known_error": "In our tests on 74 crystals, 83 quadrupole couplings of various elements lay typically 10% from the measured ones, and within 25% four times in five, though small ones can be far off."}, "notes": ["The gradients are for atoms at rest. Vzz is the tensor's principal value of largest size. A coupling is the size of eQVzz/h, for the isotope's tabulated quadrupole moment Q (Stone, IAEA, INDC(NDS)-0833, 2021). A site's number counts its element's sites in the structure's order.", "The remaining notes are on the crystal's structure and ground state.", "The gap in r²SCAN is typically 20 to 30% too narrow, by our tests."], "caution": "Some of these results are doubtful; see the notes after them.", "values": {"sites": {"Sr1": {"Vzz_1e21_V_per_m2": 7.58, "asymmetry": 0.66, "isotope": "87Sr", "quadrupole_coupling_size_MHz": 55.9, "highest_NQR_line_MHz": 8.98}, "Sr2": {"Vzz_1e21_V_per_m2": 4.88, "asymmetry": 0.5, "isotope": "87Sr", "quadrupole_coupling_size_MHz": 36.0, "highest_NQR_line_MHz": 5.88}, "Sr3": {"Vzz_1e21_V_per_m2": -6.49, "asymmetry": 0.59, "isotope": "87Sr", "quadrupole_coupling_size_MHz": 47.9, "highest_NQR_line_MHz": 7.75}, "Al": {"Vzz_1e21_V_per_m2": 1.84, "asymmetry": 0.13, "Vzz_axis": "at 75° to its shortest bond (to N)", "isotope": "27Al", "quadrupole_coupling_size_MHz": 6.52, "highest_NQR_line_MHz": 1.95}, "N1": {"Vzz_1e21_V_per_m2": 1.71, "asymmetry": 0.82, "isotope": "14N", "quadrupole_coupling_size_MHz": 0.844, "highest_NQR_line_MHz": 0.807}, "N2": {"Vzz_1e21_V_per_m2": -1.04, "asymmetry": 0.39, "isotope": "14N", "quadrupole_coupling_size_MHz": 0.513, "highest_NQR_line_MHz": 0.435}, "N3": {"Vzz_1e21_V_per_m2": -1.05, "asymmetry": 0.75, "isotope": "14N", "quadrupole_coupling_size_MHz": 0.521, "highest_NQR_line_MHz": 0.489}}}, "structure": {"cell": {"a": 7.284, "b": 6.427, "c": 10.209, "beta": 94.16}, "sites": [["Sr", "4e", 0.0583, 0.141, 0.1512], ["Sr", "4e", 0.3567, 0.7028, 0.7998], ["Sr", "4e", 0.362, 0.1996, 0.9299], ["Al", "4e", 0.1551, 0.5854, 0.0605], ["N", "4e", 0.1, 0.0426, 0.3908], ["N", "4e", 0.2505, 0.6384, 0.5333], ["N", "4e", 0.3224, 0.0661, 0.6784]], "relaxed_in": "r²SCAN", "starting_structure": "a guess, made by putting other elements into another crystal's structure, and relaxing or resizing it with learned potentials"}, "ground_state": {"method": "r²SCAN", "program": "dft", "energy_above_hull_meV_per_atom": 14, "magnetic_order": "none"}, "notes_on_the_results": {"notes": ["Among the atoms of Al, Vzz lies along 2 different directions.", "By Löwdin's projections, Al's p orbital along the axis of Vzz holds 0.51 electrons, and the two across it 0.51 each on average. These counts move charge from anions to cations, so they compare only between sites with like neighbours, and to about 0.03 electron. In our tests an imbalance of under 0.2 electron followed the gradient poorly.", "Where the asymmetry is near 1, Vzz's sign and axis say little.", "The remaining notes are on the crystal's structure and ground state.", "Learned potentials relaxed some other structures of this formula and put them higher, and DFT didn't calculate them, so one may still be lower."]}, "run_times": {"this_property": ["r²SCAN single point with electric field gradients (28 atoms, 80 k-points): 10 s on 16 vCPUs (AMD EPYC).", "r²SCAN single point (28 atoms, 80 k-points): 18 s on 16 vCPUs (AMD EPYC).", "Together these used 7.5 vCPU-minutes."]}}